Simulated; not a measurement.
{"formula": "Cu17Mg7O24", "space_group": "Pmm2", "property": "refractive index and optical absorption", "method": {"name": "r²SCAN by independent particles, moved to HSE06's gap, without excitons, local fields, phonons or spin–orbit coupling", "program": "dft", "known_error": "We have no test on magnets, and in our tests on 54 other crystals with direct gaps over 1.2 eV, it missed the refractive index measured below the gap by 3% on average."}, "notes": ["The onsets share the error of HSE06's gap. In our tests on nine magnetic oxides of copper, HSE06's gap was always wider than the measured one, by 1.4 eV on average.", "The remaining notes are on the crystal's structure and ground state.", "r²SCAN can choose the wrong magnetic order, or give one to a crystal that really has none."], "caution": "Some of these results are doubtful; see the notes after them.", "values": {"refractive_index_at_long_wavelengths": 2.36, "electronic_permittivity": 5.58, "refractive_index_at_589_nm": 2.53, "refractive_index_at_589_nm_by_polarisation": {"along a": 3.07, "along b": 2.32, "along c": 2.11}, "birefringence_at_long_wavelengths": 0.744, "birefringence_at_589_nm": 0.956, "abbe_number": 9.7, "onset_of_direct_absorption_at_1_per_μm_eV": 3.36, "onset_above_band_gap_eV": 0.58, "onset_of_direct_absorption_at_10_per_μm_eV": 3.63, "direct_absorption_at_589_nm_per_μm": 0, "efficiency_of_an_ideal_solar_cell_0.5_μm_thick_by_direct_absorption_percent": 2.6}, "structure": {"cell": {"a": 7.964, "b": 9.4, "c": 6.392}, "sites": [["Cu", "1a", 0, 0, 0], ["Cu", "2g", 0, 0.3373, 0.1069], ["Cu", "2g", 0, 0.3371, 0.601], ["Cu", "2h", 0.5, 0.3364, 0.1063], ["Cu", "2h", 0.5, 0.3365, 0.6089], ["Cu", "4i", 0.248, 0.1639, 0.7734], ["Cu", "4i", 0.2496, 0.1639, 0.2746], ["Mg", "1a", 0, 0, 0.4992], ["Mg", "1c", 0.5, 0, 0.5008], ["Mg", "1c", 0.5, 0, 1.001], ["Mg", "2f", 0.2496, 0.5, 0.879], ["Mg", "2f", 0.2507, 0.5, 0.3786], ["O", "1b", 0, 0.5, 0.424], ["O", "1b", 0, 0.5, 0.9272], ["O", "1d", 0.5, 0.5, 0.4292], ["O", "1d", 0.5, 0.5, 0.9279], ["O", "2e", 0.2416, 0, 0.9525], ["O", "2e", 0.2503, 0, 0.4521], ["O", "2g", 0, 0.1562, 0.7377], ["O", "2g", 0, 0.1585, 0.2555], ["O", "2h", 0.5, 0.1522, 0.2435], ["O", "2h", 0.5, 0.1516, 0.749], ["O", "4i", 0.2506, 0.3468, 0.6343], ["O", "4i", 0.2504, 0.3466, 0.1341]], "relaxed_in": "r²SCAN", "starting_structure": "a calculated one from the Materials Project"}, "ground_state": {"method": "r²SCAN", "program": "dft", "energy_above_hull_meV_per_atom": 45, "magnetic_order": "ferrimagnetic"}, "notes_on_the_results": {"notes": ["Every transition is moved up by 2.41 eV, which makes the least direct gap 2.89 eV, as in HSE06. The band gap in HSE06 is 2.78 eV, and without phonons nothing is absorbed between the two. The calculated cell is nearly 4 copies of a smaller one, whose bands it folds together, so the least direct gap here may be an indirect gap of that smaller cell.", "The transition across r²SCAN's least direct gap, at Γ in this cell's folded zone, is forbidden or nearly so: its Kane energy 2|p|²/m is under 0.01 eV. No transition at that point up to 3.0 eV higher has a mean Kane energy of 1 eV.", "Direct absorption that is under 1 per μm, but can still matter in a thick piece, begins at the least direct gap of 2.89 eV.", "Some polarisation reaches 1 per μm at 2.97 eV, and at 3.40 eV all of them do, a spread of 0.42 eV. By axis, it is first reached at 3.36 eV along a, 2.97 eV along b and 3.39 eV along c. In between, the strongest absorption falls back to 1.0 per μm, at 3.17 eV.", "Up to 10 eV, the mean ε₂, smoothed by 0.1 eV, has a peak of 18 at 4.0 eV.", "Sunlight (AM1.5G) offers 3.3 mA/cm² above the band gap of 2.78 eV, of which a film 500 nm thick on a mirror, with no reflection at its front, absorbs 1.2 by direct transitions. With only the radiative loss of a perfect absorber with that gap, a film's efficiency would be 2.6%. That is as uncertain as the absorption near the edge.", "The shift exceeds the gap that it corrects, so the strength of the absorption near the edge is uncertain. Where that absorption is strong, the index is uncertain too, even at long wavelengths. In a magnet one shift for all transitions is crude, and those within an ion's own shell, which colour many such crystals, are missing. Its magnetic order, with its orbitals, has less symmetry than the given structure, and so adds to any difference between polarisations. Domains, or warmth, would average that part out.", "The order of its spins splits polarisations that the given structure makes alike, so the spread of the onsets is unsure, and the birefringence may owe something to that order.", "The remaining notes are on the crystal's structure and ground state.", "Without a U, the gap in r²SCAN of a compound with moments on an open d shell can be several times too narrow."]}, "run_times": {"this_property": ["HSE06 single point with band energies (48 atoms, 16 k-points, bands at 4 k-points, spin-polarised): 97 s on 32 vCPUs (AMD EPYC).", "r²SCAN single point with independent-particle optics (48 atoms, 80 k-points, 40-point k-mesh for the optics, 385 bands, k·p interpolation between the k-points, spin-polarised): 5.0 min on 16 vCPUs (AMD EPYC).", "r²SCAN single point with independent-particle optics (48 atoms, 80 k-points, 1 k-point for the optics, 53 empty bands, spin-polarised): 4.9 min on 16 vCPUs (AMD EPYC).", "Together these used 3.5 vCPU-hours."]}}